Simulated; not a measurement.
{"subject": "Diffusion of one Mn adatom at a B step (with a triangular microfacet) of Rh(111)", "series": ["Adatoms at a B step (with a triangular microfacet) of Rh(111), in which the adatom changes", "Mn adatoms at a B step (with a triangular microfacet) of metals' close-packed faces, in which the substrate's metal changes"], "substrate": "The cell has Rh₉₆ and one adatom, in 10.69 × 12.54 Å at 90°, and is 24.7 Å high. It was cut from the fcc crystal (a = 3.780 Å in PBEsol), with close-packed rows along x, and its lowest 48 atoms are held. The slab is the vicinal (3 3 2) face, whose straight steps have no kinks and lie only five or six rows apart. The clean slab was relaxed in each semilocal method, also from one random shake, which found nothing lower by over 0.02 eV. No other reconstruction was tried, whatever the real face does.", "method": {"PBEsol": "Plane-wave PAW in the DFT code, with a cutoff of 420 eV (the middle of a smooth one), 3 × 3 k-points centred on Γ, Gaussian smearing of 0.15 eV extrapolated to zero, and a dipole correction. Spin is collinear, with a free moment. Each site and saddle is converged to 0.03 eV/Å on DFT's own forces, and each saddle's DFT curvature along its path is negative or nearly zero, unless a doubt says otherwise. Forces had an SCF tolerance of 1e-6 eV an atom, which is looser than the default. Each energy had the default, and the program's search for lower electronic states. In a magnetic slab that search keeps the order of the slab's moments.", "r²SCAN+rVV10": "Converged in the same way at its own lattice constant (+0.2%), with a cutoff of 510 eV. Its points began at PBEsol's, and it had no search of its own for other sites or paths.", "RPBE": "Converged in the same way at its own lattice constant (+1.9%), with a cutoff of 420 eV. Its points began at PBEsol's, and it had no search of its own for other sites or paths.", "search": "The learned potential PET-OMat-S v1.0.0, corrected to this case's 40 PBEsol points, proposed the structures. From 19 unlike places it found 7 sites and traced 5 paths between sites, and 3 exchanges with one surface atom, of which DFT followed the lowest if it came within about 0.6 eV of the hops. Every energy here is DFT's, but which sites a saddle joins, and the stability of each point in other directions, rest on that corrected potential.", "left_out": "The energies have no zero-point or thermal part, and no spin–orbit coupling. The cell is neutral, and the surface has no defects but those named."}, "known_errors": ["Against 5 measured barriers along steps, r²SCAN+rVV10's median error is 35% (0.27 eV), and against 10 measured Ehrlich–Schwoebel barriers it is 0.15 eV (120% of their mean size), with 0.68 eV the worst. PBEsol's are 39% and 136%, and RPBE's 30% and 98%. Always guessing the median measured value would err by 18% and 0.05 eV (44%), so both miss our marks. It was noticed afterwards that one measured descent probably counts from a trap at the step's brink. Counted so, r²SCAN+rVV10's median error falls to 0.10 eV (85%), which still misses. Real steps have kinks, at which descent can be easier. On flat faces, mostly of metals, r²SCAN+rVV10's barriers have a median error of 26% against 87 measurements, which misses our mark of 20%.", "Against 26 measured adsorption energies of metal atoms, nearly all on metals, r²SCAN+rVV10's median error is 26% (0.53 eV; always guessing the measured median gives 15%), and it binds too strongly in 21. That misses our mark of 10%.", "A harder search from other starts, begun on another potential, was made for 7 random cases of this sort (1 slower one had not ended, and may do worse). It changed none of 27 barriers by over 0.03 eV, and 1 more had a value in only one of the searches. Rearranged structures are only met by chance, and it met one over 0.1 eV below the usual search's lowest in none of those cases.", "In 4 random cases at steps, one more layer with a finer k-mesh and more vacuum changed barriers by a mean of 0.02 eV (4% of their mean size) and at most 0.05 eV, and adsorption energies by a mean of 0.01 eV (1% or less of their mean size) and at most 0.01 eV. It changed one case's Ehrlich–Schwoebel barriers by more, from +0.09 to -0.06 eV by a hop, and from -0.07 to -0.16 by exchange. Wider terraces weren't tried. "], "meanings": "An adsorption energy is from the clean slab and the free atom, and is negative where the atom binds. The terrace's hop runs along the step, between the first and second rows behind the edge's own. A barrier for descending counts from the lowest site at the brink, or from the terrace's if the brink has none. An Ehrlich–Schwoebel barrier is the descent's saddle less that of the terrace's hop. In an exchange the adatom takes the place of an atom of the edge, and pushes it out to the step's foot. Exchange on the terrace and along the foot isn't covered, though on some (100) faces it is the terrace's easier move.", "doubts": ["Some of these results are doubtful; see the notes after them."], "energies_eV": {"barrier for hopping on the terrace": {"PBEsol": 0.139, "r²SCAN+rVV10": 0.119, "RPBE": 0.116}, "barrier for hopping along the step's foot": {"PBEsol": 0.382, "r²SCAN+rVV10": 0.339, "RPBE": 0.317}, "barrier for descending by a hop": {"PBEsol": 0.643, "r²SCAN+rVV10": 0.628, "RPBE": 0.551}, "Ehrlich–Schwoebel barrier, by a hop": {"PBEsol": 0.573, "r²SCAN+rVV10": 0.607, "RPBE": 0.493}, "barrier for descending by exchange": {"PBEsol": 0.527, "r²SCAN+rVV10": 0.541, "RPBE": 0.501}, "Ehrlich–Schwoebel barrier, by exchange": {"PBEsol": 0.457, "r²SCAN+rVV10": 0.52, "RPBE": 0.443}, "energy at the step's foot, from the terrace": {"PBEsol": -0.779, "r²SCAN+rVV10": -0.721, "RPBE": -0.621}, "adsorption energy at the step's foot": {"PBEsol": -4.738, "r²SCAN+rVV10": -4.44, "RPBE": -3.666}}, "agreement_between_methods": ["The barrier for hopping along the step's foot spans 0.065 eV among these 3 methods, or 19% of their mean size.", "The adsorption energy at the step's foot spans 1.072 eV among these 3 methods, or 25% of their mean size.", "Of descent by a hop and descent by exchange, descent by exchange is lower in PBEsol, r²SCAN+rVV10 and RPBE.", "They agree on the sign of each energy that more than one of them gives."], "rates_per_second": {"about": "At 25, 100, 250 and 400 °C, for crossing one copy of that saddle from the site that its barrier counts from, by transition-state theory with no tunnelling or recrossing. Every method takes PBEsol's prefactors, which treat the adatom alone, on a held slab, as a quantum harmonic oscillator. The prefactors haven't been checked against measurements, and an error of 0.1 eV in a barrier changes a rate 49-fold at 25 °C and 5.6-fold at 400 °C.", "hopping on the terrace": {"prefactor": "2.1e12, 2.1e12, 2.1e12, 2.1e12 (from vibrations of 2.8, 3.0 and 6.1 THz at the site, and 3.8 and 6.2 THz across the saddle)", "note": "The barrier is under 3 kT from 250 °C in r²SCAN+rVV10 and RPBE, and from 400 °C in PBEsol. The motion is then no longer by separate hops, and the rate is only a scale.", "PBEsol": "9.6e9, 2.8e10, 9.8e10, 2.0e11", "r²SCAN+rVV10": "2.1e10, 5.3e10, 1.5e11, 2.8e11", "RPBE": "2.3e10, 5.8e10, 1.6e11, 2.9e11", "fastest_over_slowest": "2.4, 2, 1.7, 1.5"}, "hopping along the step's foot": {"prefactor": "2.3e12, 2.3e12, 2.3e12, 2.3e12 (from vibrations of 2.6, 4.5 and 5.7 THz at the site, and 4.7 and 6.2 THz across the saddle)", "PBEsol": "8.0e5, 1.6e7, 4.8e8, 3.2e9", "r²SCAN+rVV10": "4.3e6, 6.1e7, 1.3e9, 6.7e9", "RPBE": "1.0e7, 1.2e8, 2.0e9, 9.8e9", "fastest_over_slowest": "13, 7.5, 4.2, 3.1"}, "descending by a hop": {"prefactor": "2.3e12, 2.3e12, 2.3e12, 2.3e12 (from vibrations of 2.5, 3.2 and 6.1 THz at the site, and 3.9 and 5.5 THz across the saddle)", "PBEsol": "3.1e1, 4.8e3, 1.5e6, 3.5e7", "r²SCAN+rVV10": "5.6e1, 7.6e3, 2.0e6, 4.6e7", "RPBE": "1.1e3, 8.3e4, 1.1e7, 1.7e8", "fastest_over_slowest": "36, 17, 7.7, 4.9"}, "descending by exchange": {"prefactor": "2.1e12, 2.1e12, 2.1e12, 2.1e12 (assumed to be that for hopping on the terrace, so these rates may be tenfold off or more)", "PBEsol": "2.6e3, 1.6e5, 1.8e7, 2.4e8", "r²SCAN+rVV10": "1.5e3, 1.1e5, 1.3e7, 1.9e8", "RPBE": "7.3e3, 3.7e5, 3.2e7, 3.8e8", "fastest_over_slowest": "4.7, 3.5, 2.4, 2"}}, "sites_and_saddles_in_PBEsol": {"terrace site": {"nearest_neighbours_A": "2 Rh at 2.44, 1 Rh at 2.46", "distance_beyond_the_edge's_row_A": -3.79, "height_over_the_edge's_row_A": 1.93, "most_displaced_atom_of_the_slab": "Rh, by 0.06 Å", "adatom's_Bader_charge_e": 0.63, "adatom's_Hirshfeld_moment_muB": 4.17, "cell's_moment_muB": 3.68, "change_in_the_work_function_eV": -0.48, "atoms_around_the_adatom_A": "Mn 0.00 0.00 0.00; Rh 1.39 -0.43 -1.97; Rh -1.39 -0.43 -1.97; Rh 0.00 1.90 -1.56; Rh 0.00 -2.69 -2.36; Rh 2.67 1.85 -1.58; Rh -2.68 1.85 -1.58; Rh 0.00 0.72 -3.96"}, "saddle on the terrace": {"energy_over_the_terrace_site_eV": 0.139, "nearest_neighbours_A": "2 Rh at 2.38", "distance_beyond_the_edge's_row_A": -3.33, "height_over_the_edge's_row_A": 1.97, "most_displaced_atom_of_the_slab": "Rh, by 0.08 Å", "adatom's_Bader_charge_e": 0.63, "adatom's_Hirshfeld_moment_muB": 4.25, "cell's_moment_muB": 3.86, "change_in_the_work_function_eV": -0.51, "adatom's_rough_share_of_the_motion_along_the_path": 0.98, "atoms_around_the_adatom_A": "Mn 0.00 0.00 0.00; Rh 0.76 1.47 -1.70; Rh -0.65 -0.90 -2.11; Rh -1.93 1.39 -1.66; Rh 2.06 -0.84 -2.05; Rh -0.61 3.64 -1.35; Rh -3.29 -0.84 -2.09; Rh 3.41 1.41 -1.71; Rh 0.73 -3.14 -2.49; Rh 0.73 0.27 -4.08"}, "site at the brink": {"energy_over_the_terrace_site_eV": 0.07, "nearest_neighbours_A": "2 Rh at 2.43, 1 Rh at 2.49", "distance_beyond_the_edge's_row_A": -1.55, "height_over_the_edge's_row_A": 1.92, "most_displaced_atom_of_the_slab": "Rh, by 0.06 Å", "adatom's_Bader_charge_e": 0.61, "adatom's_Hirshfeld_moment_muB": 4.19, "cell's_moment_muB": 4.05, "change_in_the_work_function_eV": -0.49, "atoms_around_the_adatom_A": "Mn 0.00 0.00 0.00; Rh 1.39 -0.38 -1.95; Rh -1.39 -0.38 -1.95; Rh 0.00 1.91 -1.60; Rh 0.00 -2.60 -2.34; Rh 2.68 1.87 -1.60; Rh -2.68 1.87 -1.60; Rh 0.00 0.81 -3.94"}, "saddle of the descent by a hop": {"energy_over_the_terrace_site_eV": 0.712, "nearest_neighbours_A": "2 Rh at 2.34", "distance_beyond_the_edge's_row_A": 0.97, "height_over_the_edge's_row_A": 1.63, "most_displaced_atom_of_the_slab": "Rh, by 0.10 Å", "adatom's_Bader_charge_e": 0.55, "adatom's_Hirshfeld_moment_muB": 4.28, "cell's_moment_muB": 4.07, "change_in_the_work_function_eV": -0.48, "adatom's_rough_share_of_the_motion_along_the_path": 0.97, "atoms_around_the_adatom_A": "Mn 0.00 0.00 0.00; Rh -1.43 -0.65 -1.74; Rh 1.43 -0.65 -1.74; Rh 0.00 -2.86 -2.10; Rh 0.00 0.59 -3.60; Rh -4.02 -0.67 -1.77; Rh 4.02 -0.67 -1.77; Rh -2.68 -2.90 -2.11; Rh 2.68 -2.90 -2.11"}, "saddle of the descent by exchange": {"energy_over_the_terrace_site_eV": 0.597, "nearest_neighbours_A": "1 Rh at 2.30, 1 Rh at 2.40, 1 Rh at 2.41", "distance_beyond_the_edge's_row_A": -0.84, "height_over_the_edge's_row_A": 1.36, "most_displaced_atom_of_the_slab": "Rh, by 0.97 Å, with its neighbours 1 Mn at 2.30, 2 Rh at 2.50, 2 Rh at 2.75 Å", "adatom's_Bader_charge_e": 0.6, "adatom's_Hirshfeld_moment_muB": 3.74, "cell's_moment_muB": 3.36, "change_in_the_work_function_eV": -0.24, "adatom's_rough_share_of_the_motion_along_the_path": 0.36, "atoms_around_the_adatom_A": "Mn 0.00 0.00 0.00; Rh 0.00 2.03 -1.08; Rh 1.40 -1.21 -1.53; Rh -1.41 -1.21 -1.53; Rh 2.58 1.09 -1.17; Rh -2.59 1.09 -1.17; Rh 0.00 0.04 -3.42; Rh 0.00 -3.41 -1.92; Rh 1.38 2.32 -3.14; Rh -1.39 2.32 -3.14"}, "site at the step's foot": {"energy_over_the_terrace_site_eV": -0.779, "nearest_neighbours_A": "1 Rh at 2.47, 1 Rh at 2.56, 1 Rh at 2.57, 1 Rh at 2.62, 1 Rh at 2.64", "distance_beyond_the_edge's_row_A": 2.3, "height_over_the_edge's_row_A": -0.09, "most_displaced_atom_of_the_slab": "Rh, by 0.08 Å", "adatom's_Bader_charge_e": 0.66, "adatom's_Hirshfeld_moment_muB": 3.99, "cell's_moment_muB": 3.86, "change_in_the_work_function_eV": -0.15, "atoms_around_the_adatom_A": "Mn 0.00 0.00 0.00; Rh -0.02 -1.05 -2.23; Rh 1.33 1.25 -1.79; Rh -1.36 1.25 -1.79; Rh 1.32 -2.25 -0.29; Rh -1.36 -2.25 -0.29; Rh 2.66 -1.02 -2.16; Rh -2.70 -1.02 -2.16; Rh -0.02 3.51 -1.42"}, "saddle along the step's foot": {"energy_over_the_terrace_site_eV": -0.397, "nearest_neighbours_A": "1 Rh at 2.36, 1 Rh at 2.37, 2 Rh at 2.73", "distance_beyond_the_edge's_row_A": 2.25, "height_over_the_edge's_row_A": -0.05, "most_displaced_atom_of_the_slab": "Rh, by 0.14 Å", "adatom's_Bader_charge_e": 0.68, "adatom's_Hirshfeld_moment_muB": 4.09, "cell's_moment_muB": 4.02, "change_in_the_work_function_eV": -0.18, "adatom's_rough_share_of_the_motion_along_the_path": 0.98, "atoms_around_the_adatom_A": "Mn 0.00 0.00 0.00; Rh 0.00 1.38 -1.91; Rh 0.00 -2.35 -0.29; Rh 1.34 -0.97 -2.17; Rh -1.34 -0.97 -2.17; Rh 2.67 -2.24 -0.31; Rh -2.67 -2.24 -0.31; Rh 2.67 1.31 -1.86; Rh -2.68 1.30 -1.86; Rh 1.35 3.57 -1.47; Rh -1.35 3.57 -1.47"}}, "clean_surface": {"work_function_eV": {"PBEsol": 5.09, "r²SCAN+rVV10": 5.02, "RPBE": 4.78}, "largest_Hirshfeld_moment_of_an_atom_muB": {"PBEsol": 0.0, "r²SCAN+rVV10": 0.73, "RPBE": 0.0}}, "free_atom": {"moment_muB": {"PBEsol": 5.0, "r²SCAN+rVV10": 5.0, "RPBE": 5.0}}, "notes_on_the_results": {"doubts": ["The clean slab is magnetic in r²SCAN+rVV10 (up to 0.73 μB on an atom), but not in PBEsol and RPBE. That magnetism may be an error of the functional, which its values then carry."]}, "run_times": ["r²SCAN+rVV10 relaxation of a bulk metal in the DFT code (1 atoms): 9 s on 8 vCPUs (AMD EPYC).", "r²SCAN+rVV10 relaxation of a clean slab (96 atoms): 7,066 s on 16 vCPUs (AMD EPYC).", "PBEsol relaxation of a bulk metal in the DFT code (1 atoms): 8 s on 8 vCPUs (AMD EPYC).", "PBEsol relaxation of a clean slab, 2 runs (96 atoms): 196 to 647 s each on 16 vCPUs (AMD EPYC).", "search for sites and paths on the learned potential PET-OMat-S v1.0.0 (97 atoms): 163 s on 8 vCPUs (AMD EPYC).", "PBEsol single points that steer the search in the DFT code, 9 runs (97 atoms): 192 to 440 s each on 16 vCPUs (AMD EPYC, Intel Xeon).", "search for sites and paths on the learned potential PET-OMat-S v1.0.0, corrected to the DFT points so far, 3 runs (97 atoms): 240 to 344 s each on 8 vCPUs (AMD EPYC, Intel Xeon).", "PBEsol points that settle a minimum, and its search for lower states, in the DFT code, 3 runs (97 atoms): 747 to 1,762 s each on 16 vCPUs (AMD EPYC, Intel Xeon).", "PBEsol points that settle a saddle, and its search for lower states, in the DFT code, 5 runs (97 atoms): 662 to 3,140 s each on 16 vCPUs (AMD EPYC, Intel Xeon).", "PBEsol single point of a clean slab, with the search for lower states, in the DFT code (96 atoms): 812 s on 16 vCPUs (AMD EPYC).", "PBEsol states of a free atom in the DFT code (1 atoms): 10 s on 8 vCPUs (AMD EPYC).", "PBEsol single points for the adatom's vibrations in the DFT code, 6 runs (97 atoms): 502 to 1,483 s each on 16 vCPUs (AMD EPYC, Intel Xeon).", "r²SCAN+rVV10 single point of a clean slab, with the search for lower states, in the DFT code (96 atoms): 2,138 s on 16 vCPUs (Intel Xeon 6975P-C).", "r²SCAN+rVV10 states of a free atom in the DFT code (1 atoms): 39 s on 8 vCPUs (AMD EPYC).", "r²SCAN+rVV10 points that settle a minimum, and its search for lower states, in the DFT code, 3 runs (97 atoms): 977 to 2,415 s each on 32 vCPUs (AMD EPYC, Intel Xeon).", "r²SCAN+rVV10 points that settle a saddle, and its search for lower states, in the DFT code, 4 runs (97 atoms): 1,283 to 1,721 s each on 32 vCPUs (AMD EPYC).", "RPBE relaxation of a bulk metal in the DFT code (1 atoms): 8 s on 8 vCPUs (AMD EPYC).", "RPBE relaxation of a clean slab, 2 runs (96 atoms): 241 to 549 s each on 16 vCPUs (AMD EPYC).", "RPBE single point of a clean slab, with the search for lower states, in the DFT code (96 atoms): 771 s on 16 vCPUs (AMD EPYC).", "RPBE states of a free atom in the DFT code (1 atoms): 13 s on 8 vCPUs (AMD EPYC).", "RPBE points that settle a minimum, and its search for lower states, in the DFT code, 3 runs (97 atoms): 479 to 835 s each on 16 vCPUs (Intel Xeon).", "RPBE points that settle a saddle, and its search for lower states, in the DFT code, 4 runs (97 atoms): 432 to 881 s each on 16 vCPUs (AMD EPYC, Intel Xeon)."]}